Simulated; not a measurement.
{"material": "amorphous As₅₂Te₄₈", "family": "chalcogenide glasses", "design": {"Ge": 0, "As": 52, "Sb": 0, "Si": 0, "Ga": 0, "chalcogens": {"Te": 100}}, "nominal_atomic_percent": {"As": 52, "Te": 48.0}, "method": "A learned potential (a NEP fitted to r²SCAN-D3) cooled 16 melts of about 400 atoms from 1400 K at 0.5 K/ps in LAMMPS. The melts were cooled under 0.1 GPa, which was then released. The densities and neighbours are the potential's, at 300 K, over the 16 that stayed amorphous. The mean coordination counts an atom's neighbours, which lie within 1.18 times the sum of the covalent radii. The neighbours are counted in the same way. The rest are means over small cells, which the potential quenched faster. r²SCAN-D3 in the DFT code relaxed the atoms without spin, in a cell whose volume the potential had set, and HSE06 was run on the result. A gap lies between a cell's highest filled and lowest empty levels at Γ. The gap without tail states leaves about four orbitals per hundred atoms out of each band. The formation energy is from the elements' crystals, with no correction. The quench is many orders of magnitude faster than any real melt's, and the glass has no hydrogen or pores, so a deposited film may be denser or lighter. This composition may crystallise or unmix when it is really melted. In tests r²SCAN-D3 lowered the potential's resting cells by 20 to 75 meV/atom, so the potential's structures are approximate.", "check_against_measurements": {"summary": "This method's density was compared with 44 bulk chalcogenide glasses. It was 5% low on average and 12% low at worst, and a change between any two was off by 4.4% (root mean square). Between like glasses of one series it did no better than keeping the volume of an atom constant. The error follows the composition, for a reason that is unchecked. Ge–As–Se glasses with at most 25% Ge and at least 60% Se were 6 to 10% too light and GeS₂ 12%, while selenides with 33 to 40% Ge were within 2%, glasses with Ga within about 3%, and tellurides 0 to 5% too light. The number density is the same quantity over the known mean mass, so it has the same errors. No deposited film was compared, and nor was any gap, formation energy or coordination number.", "properties": {"density": {"bar": "met", "least_change_taken_as_resolved": "13%"}, "number density": {"bar": "met", "least_change_taken_as_resolved": "13%"}}}, "density_g_per_cm3": {"mean": 5.31, "standard_error": 0.009}, "atoms_per_nm3": {"mean": 31.911, "standard_error": 0.057}, "mean_coordination": {"mean": 2.646, "standard_error": 0.005}, "formation_energy_ev_per_atom": {"mean": 0.111, "standard_error": 0.003}, "r2scan_gap_ev": {"mean": 0.442, "standard_error": 0.088}, "r2scan_gap_without_tail_states_ev": {"mean": 1.063, "standard_error": 0.027}, "hse06_gap_ev": {"mean": 0.659, "standard_error": 0.115}, "hse06_gap_without_tail_states_ev": {"mean": 1.388, "standard_error": 0.031}, "each_glass_density_g_per_cm3": [5.29, 5.327, 5.245, 5.355, 5.318, 5.317, 5.303, 5.312, 5.322, 5.342, 5.321, 5.386, 5.28, 5.242, 5.326, 5.272], "neighbours": {"As": {"As": {"number": 1.802, "distance_angstrom": 2.513}, "Te": {"number": 1.255, "distance_angstrom": 2.681}}, "Te": {"As": {"number": 1.359, "distance_angstrom": 2.681}, "Te": {"number": 0.841, "distance_angstrom": 2.92}}}, "small_cells": {"asked": 6, "relaxed": 6, "with_hse06": 6, "whose_relaxation_ended_early": 0, "with_crystalline_order": 0}, "run_times": ["a learned potential's quench at 0.5 K/ps in LAMMPS, 4 melts to a run, 4 runs (400 atoms): 5,755 to 6,341 s each on 4 vCPUs (AMD EPYC).", "a learned potential's quench of 6 small cells in LAMMPS (81 atoms): 213 s on 4 vCPUs (AMD EPYC).", "r²SCAN-D3 relaxation, 6 runs (80 to 81 atoms): 143 to 924 s each on 16 vCPUs (AMD EPYC, Intel Xeon).", "r²SCAN-D3 single point, 6 runs (80 to 81 atoms): 12 to 24 s each on 16 vCPUs (Intel Xeon).", "HSE06 single point, 6 runs (80 to 81 atoms): 33 to 65 s each on 16 vCPUs (AMD EPYC, Intel Xeon)."]}